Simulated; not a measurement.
{"formula": "Ta2MoO6", "space_group": "P-31m", "property": "magnetic ground state among collinear orders", "method": {"name": "r²SCAN+U (U = 2.7 eV on Mo)", "program": "dft", "known_error": "On oxides and halides with a U in our tests, it told rightly whether a magnet has a net moment or is an antiferromagnet in 158 of 184, missed measured ordered moments by 0.3 μB on average, and gave an order to 10 of 11 that really have none. Its competing phases and elements may have used one too. Put on one zero, their energies agreed within 0.13 meV per atom in nine of ten, but about one magnetic run in fifty ended in another state."}, "notes": ["The moments are spins alone, and a site's is that within a sphere whose radius is about 0.4 of its atom's shortest bond. That holds only a third to three quarters of a 4d or 5d ion's spin.", "The values with spin–orbit coupling rest on a further run, with no atom moved and the spins started along c. All the others leave it out.", "The gap in r²SCAN+U may be too narrow, but a U on Mo or W can also open a gap in a crystal that is really a metal."], "caution": "Some of these results are doubtful; see the notes after them.", "structure": {"cell": {"a": 5.174, "c": 4.626}, "sites": [["Ta", "2c", "1/3", "2/3", 0], ["Mo", "1b", 0, 0, 0.5], ["O", "6k", 0.3443, 0, 0.2362]], "relaxed_in": "r²SCAN+U (U = 2.7 eV on Mo)", "starting_structure": "a calculated one from the Alexandria database"}, "values": {"magnetic_order": "antiferromagnetic", "kind_of_order_is_decided_in_this_method": true, "net_moment_μB_per_formula_unit": 0.0, "site_moments_μB": {"Ta": [0.17, -0.17], "Mo": [1.86, -1.86]}, "with_spin_orbit": {"sizes_of_spin_moments_μB": {"Ta": 0.17, "Mo": 1.85}}, "without_it_on_the_same_k_points": {"sizes_of_spin_moments_μB": {"Ta": 0.17, "Mo": 1.86}}, "list_of_orders": [{"order": "the ground state's order (spins opposed in none of the Mo–Mo pairs at 4.62 Å, all at 5.16 Å and none at 5.21 Å)", "energy_meV_per_magnetic_atom": -32}, {"order": "spins opposed in all of the Mo–Mo pairs at 4.62 Å, half at 5.16 Å and all at 5.21 Å", "energy_meV_per_magnetic_atom": -24}, {"order": "spins opposed in half of the Mo–Mo pairs at 4.62 Å, half at 5.16 Å and all at 5.21 Å", "energy_meV_per_magnetic_atom": -11.1}, {"order": "parallel spins", "energy_meV_per_magnetic_atom": 0}]}, "ground_state": {"method": "r²SCAN+U", "program": "dft", "energy_above_hull_meV_per_atom": 143}, "notes_on_the_results": {"notes": ["By their coarse meshes of k-points, the list's energies can be several meV off.", "Another structure of this formula, one built by analogy with a form of CrTa₂O₆, in space group P4_2/mnm, lies 64 meV per atom below the crystal.", "The lowest calculated mixture of competing phases rests on the fitted energy of Mo, with which that metal's compounds are usually off by 0.1 eV for each of its atoms, and seldom by over 0.3. Alloys and other metal-rich compounds of Mo are left out in r²SCAN+U, and one of them might lower the mixture.", "Spins are parallel out to 4.63 Å, and opposed in 2/3 of the Mo–Mo pairs at 5.17 Å and in 2/3 at 6.94 Å. The spins form alternating (100) layers, 4.5 Å apart.", "This is the lowest state found from eight collinear starts. The list's distances and energies, per Mo, are from rougher runs with fewer k-points, on the structure relaxed from parallel spins. With the two compared states relaxed and with the full k-points, this state lies 33 meV per Mo below parallel spins. The list leaves out further states, from +11.0 up.", "In its magnetic order, a distortion strains the crystal by up to 1.6% and shifts atoms by up to 0.08 Å, which is averaged out in the structure that is given. Before that averaging, Mo has 6 O (2 at 2.14 and 4 at 2.17 Å).", "The electrons with a U may settle in several states, and this is the lowest that a search found in this cell."]}}